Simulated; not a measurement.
{"formula": "Ca2Ru2Zn15", "space_group": "R-3m", "property": "Bader charges", "method": {"name": "r²SCAN, with Bader's analysis of the density", "program": "our DFT code", "known_error": "In our tests on over 100 crystals, our DFT code's and VASP's mean charges of an element differed by 0.01 e in the median, and by about 0.3 e at most, in perchlorates, where our DFT code's match a calculation with all the electrons."}, "notes": ["Sites are numbered by element in the order of the structure's list, and are given only where an element's atoms differ by 0.05 e or more.", "A Bader charge is not an oxidation state: in a salt it's usually smaller, and in an alloy it also counts how the atoms share the space.", "Our own script averages the atoms' charges, and gives any maximum of the density on a bond between two like atoms of a non-metal or metalloid to those atoms.", "Electrons between the atoms, as in an electride, count as an atom's unless the density has a maximum there.", "The remaining notes are on the crystal's structure and ground state.", "r²SCAN can give a metal moments that are too large, or that the real one lacks, and can choose the wrong order."], "caution": "The crystal's structure or ground state is in some doubt; see the notes after the results.", "structure": {"cell": {"a": 8.954, "c": 12.797}, "sites": [["Ca", "6c", 0, 0, 0.3404], ["Ru", "6c", 0, 0, 0.0964], ["Zn", "9d", 0.5, 0, 0.5], ["Zn", "18f", 0.2878, 0, 0], ["Zn", "18h", 0.1644, 0.8356, 0.1807]], "relaxed_in": "r²SCAN", "starting_structure": "a calculated one from the Alexandria database"}, "values": {"mean_charges_e": {"Ca": 1.38, "Ru": -0.51, "Zn": -0.12}, "charges_of_unlike_sites_e": {"Zn1": -0.06, "Zn2": -0.09, "Zn3": -0.16}, "mean_basin_volumes_Å3": {"Ca": 13.9, "Ru": 18.5, "Zn": 15.4}}, "ground_state": {"method": "r²SCAN", "program": "our DFT code", "energy_above_hull_meV_per_atom": 46, "magnetic_order": "antiferromagnetic", "kind_of_order_is_decided_in_this_method": false}, "notes_on_the_results": {"notes": ["The remaining notes are on the crystal's structure and ground state.", "The magnetic order is undecided, since the lowest states are too close to rank with confidence.", "The ground state leaves out spin–orbit coupling, which is strong on Ru, and can change or remove the moments, and with them the order and any gap."]}, "run_times": {"this_property": ["Our DFT code, r²SCAN single point with Bader charges (38 atoms, 200 k-points, spin-polarised): 4.3 min on 16 vCPUs (Intel Xeon)."]}}